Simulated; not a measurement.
{"formula": "CaC2", "space_group": "C2/m", "property": "spin–orbit splittings at the band edges", "method": {"name": "r²SCAN with spin–orbit coupling", "program": "dft", "known_error": "In our tests on 11 semiconductors with no atom heavier than tellurium, r²SCAN's split-off energies were typically 5% under the measured ones (in Carrier and Wei, arXiv:cond-mat/0403409), while its gaps are usually too narrow, and its spin splittings have had only one test against measurement (Sakano et al., arXiv:1205.3005)."}, "notes": ["The bands, and so the gap, were made self-consistent with spin–orbit coupling, with no atom moved.", "The crystal has an inversion, which with time reversal keeps every level twofold, so no band's spins are split.", "Coordinates of k are in the reciprocal axes of the conventional cell.", "The remaining notes are on the crystal's structure and ground state.", "The gap in r²SCAN is typically 20 to 30% too narrow, by our tests."], "structure": {"cell": {"a": 5.489, "b": 5.461, "c": 4.063, "beta": 128.28}, "sites": [["Ca", "2a", 0, 0, 0], ["C", "4i", 0.3946, 0, 0.8058]], "relaxed_in": "r²SCAN", "starting_structure": "a calculated one from the Materials Project"}, "values": {"r²SCAN_gap_without_the_coupling_eV": 1.73, "r²SCAN_gap_with_the_coupling_eV": 1.73, "valence_top_at": "near k = (0.06, 0, 0.39)", "conduction_bottom_at": "zone-boundary point k = (1, 0, −0.5)", "valence_spin_splitting_meV": 0, "valence_spin_splitting_coefficient_α_eV_Å": 0, "conduction_spin_splitting_meV": 0, "conduction_spin_splitting_coefficient_α_eV_Å": 0}, "ground_state": {"method": "r²SCAN", "program": "dft", "energy_above_hull_meV_per_atom": 94, "magnetic_order": "none"}, "notes_on_the_results": {"notes": ["Without the coupling, neither edge is a threefold level that lies clear of the other bands, so no split-off energy is given.", "The remaining notes are on the crystal's structure and ground state.", "The crystal's relaxation began in space group P-1 with 6 atoms in the primitive cell, and ended within 0.03 Å of the higher symmetry of space group C2/m."]}, "run_times": {"this_property": ["r²SCAN+SOC single point with band energies (3 atoms, 6×6×6 k-mesh, with a search for the band edges over many further k-points): 7 s on 4 vCPUs (AMD EPYC)."]}}